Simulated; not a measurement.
{"formula": "K3Yb(BO3)2", "space_group": "Pnnm", "property": "effective masses", "method": {"name": "r²SCAN without spin–orbit coupling or phonons, as the bare bands' conductivity masses, averaged over each edge's carriers at 300 K", "program": "The DFT code and BoltzTraP2 26.3.1"}, "notes": ["A carrier's mass is the harmonic mean over directions.", "The distance to the next band is the least at one k-point, among the states within 0.1 eV of the edge.", "A density-of-states mass is that of one band with both spins which would hold as many carriers.", "Spin–orbit coupling on its heavy atoms can change the masses markedly.", "The moments are held in their order, which a real crystal may have lost at 300 K. Another order, even of nearly the same energy, can halve or double a heavy mass.", "Values are capped at 50 mₑ. A heavier mass is only rough, and the interpolation's noise can make it far too light.", "The remaining notes are on the crystal's structure and ground state.", "r²SCAN binds trivalent Yb too weakly, by about 0.6 eV for each Yb atom beyond its usual error, and divalent YbCl₂ by 0.4, in our tests against measurement. It also puts Yb's filled 4f levels too high, which narrows the gap of a compound of divalent Yb or closes it.", "Beside the open 4f shell of trivalent Ce, Eu or Yb, the gap in r²SCAN usually opens at the 4f levels, and was 4 to 8 times too narrow in our tests on five oxides.", "r²SCAN can choose the wrong magnetic order, or give one to a crystal that really has none."], "caution": "Some of these results are doubtful; see the notes after them.", "structure": {"cell": {"a": 6.749, "b": 9.3, "c": 5.499}, "sites": [["K", "2a", 0, 0, 0], ["K", "4g", 0.2278, 0.3323, 0], ["Yb", "2d", 0, 0.5, 0.5], ["B", "4g", 0.2346, 0.6662, 0], ["O", "4g", 0.3089, 0.8048, 0], ["O", "8h", 0.1965, 0.5969, 0.2178]], "relaxed_in": "r²SCAN", "starting_structure": "a guess, made by putting other elements into another crystal's structure, and relaxing or resizing it with learned potentials"}, "values": {"electron_mass_mₑ": 24, "electron_masses_by_direction_mₑ": {"along c": 14, "along b": 29, "along a": "over 50"}, "electron_density_of_states_mass_mₑ": 10, "effective_density_of_conduction_states_at_300_K_per_cm3": 7.9e+20, "conduction_bottom_at": "Γ", "distance_to_the_next_conduction_band_of_its_spin_eV": 0.0, "distance_to_the_conduction_bottom_of_the_other_spin_eV": 3.08, "hole_mass_mₑ": 5.0, "hole_masses_by_direction_mₑ": {"along b": 3.1, "along c": 4.4, "along a": 19}, "hole_density_of_states_mass_mₑ": 5.9, "effective_density_of_valence_states_at_300_K_per_cm3": 3.6e+20, "valence_top_at": "Γ", "distance_to_the_next_valence_band_of_its_spin_eV": 0.0, "distance_to_the_valence_top_of_the_other_spin_eV": 0.02}, "ground_state": {"method": "r²SCAN", "program": "dft", "energy_above_hull_meV_per_atom": 0, "magnetic_order": "ferromagnetic", "kind_of_order_is_decided_in_this_method": false}, "notes_on_the_results": {"notes": ["Electrons, whose edge lies at Γ: 13.6 mₑ along c, 28.6 along b and 53 along a, with a harmonic mean of 23.6. Their density-of-states mass, that of one band with both spins which would hold as many carriers as all their valleys do, is 9.98 mₑ. At the edge's own wavevector, the next band of its spin lies 0.09 eV higher. Among the states within 0.1 eV of the edge, that vertical distance falls to zero. The other spin's edge lies about 3.08 eV higher.", "The gap of these bands, 0.68 eV, is well under HSE06's, 4.18, so their edges may be other states than the real ones, or have other shapes.", "The remaining notes are on the crystal's structure and ground state.", "The magnetic order is undecided, since the lowest states are too close to rank with confidence.", "The gap depends on the order: in r²SCAN and on the same k-points, another state, with opposed spins and no net moment, has a gap that is 0.05 eV wider."], "on_the_method": {"known_error": "We have no test on magnets or on bands as narrow as its electrons' and holes', whose masses depend strongly on the functional, and whose real carriers often hop as small polarons."}}, "run_times": {"this_property": ["r²SCAN single point with band energies, 6 runs (24 atoms, 120 k-points, spin-polarised): from 24 s (bands at 39 k-points) to 2.7 min (bands at 320 k-points) on 16 vCPUs, summing to 7.1 min.", "BoltzTraP2, band interpolation and Boltzmann transport (24 atoms, 14 bands, 473 irreducible k-points): 6 s on 4 vCPUs (Intel Xeon).", "Together these used 1.9 vCPU-hours."]}}